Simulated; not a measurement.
{"formula": "C10H8O6Zn", "space_group": "C2/c", "property": "lattice thermal conductivity", "of": {"temperature_K": 600}, "method": {"name": "the phonons' Boltzmann equation with three-phonon, four-phonon and isotope scattering, and wave-like tunnelling between branches, on forces from r²SCAN+rVV10", "program": "The DFT code, phono3py 4.13 and FourPhonon 1.3, with our own scripts for the force constants", "known_error": "In our tests near 300 K, some in PBEsol, crystals that were too anharmonic for this method or had imaginary modes came out at 0.3 to 4 times the measured value."}, "notes": ["An element's sites are numbered in the order in which the structure lists them.", "Wavevectors q are in the reciprocal axes of the conventional cell.", "The remaining notes are on the crystal's structure and ground state.", "The gap in r²SCAN+rVV10 is typically 20 to 30% too narrow, by our tests."], "caution": "Some of these results are doubtful; see the notes after them.", "structure": {"cell": {"a": 16.44, "b": 8.464, "c": 7.261, "beta": 97.66}, "sites": [["Zn", "4e", 0, 0.0859, 0.25], ["H", "8f", 0.0524, 0.3965, 0.018], ["H", "8f", 0.1393, 0.5078, 0.122], ["H", "8f", 0.1533, 0.3256, 0.0046], ["H", "8f", 0.24, 0.0989, 0.7852], ["C", "8f", 0.0965, 0.128, 0.5945], ["C", "8f", 0.1145, 0.3898, 0.0905], ["C", "8f", 0.1741, 0.1936, 0.5405], ["C", "8f", 0.178, 0.2791, 0.3752], ["C", "8f", 0.2461, 0.1662, 0.6613], ["O", "8f", 0.0278, 0.1641, 0.5037], ["O", "8f", 0.1024, 0.0375, 0.7337], ["O", "8f", 0.1077, 0.3055, 0.2583]], "relaxed_in": "r²SCAN+rVV10", "starting_structure": "a measured one from the Crystallography Open Database"}, "values": {"conductivity_W_per_m_K": null}, "ground_state": {"method": "r²SCAN+rVV10", "program": "dft", "energy_above_hull_meV_per_atom": 234, "magnetic_order": "none"}, "notes_on_the_results": {"notes": ["The conductivity isn't settled, since the calculation gives its phonons a mean width of 48.8% of their frequencies, counting none as over 100%, which is too wide for the method, whose limit is 8%. That width may be the method's error, since the crystal has stiff bonds, with phonons up to 3209 cm⁻¹, and where such bonds swing, as in a molecular ion, this method can overstate four-phonon scattering. Without four-phonon scattering, whose calculated rates are unsure once they are so high, the mean width would be 5.4%. The fitted force constants give no imaginary phonon.", "The solution itself came to 4.20 W/(m K), as a mean over directions. That and the figures below may be far off, and count as no values. In our tests, crystals that were too anharmonic mostly came out at 0.4 to 0.9 times their measured conductivities, but CuI at 4 times. The force constants were fitted to the forces in 70 randomly displaced supercells, with Born charges found by perturbation theory with r²SCAN.", "By direction, the solution came to 4.68 W/(m K) along a, 4.17 along b and 3.95 along c, and its principal values are 3.39, 4.17 and 5.04. The lowest lies 28° from the normal to a and b.", "The heat capacity is 2.70 MJ/(m³ K). In displacements as large as classical thermal motion's, the cubic forces are 17% of the harmonic ones. The strongest bonds set that figure, which says little of a loosely held atom. Over all the modes, most of which carry little heat, the phonons' widths are on average 48.8% of their frequencies, and would be 5.4% without four-phonon scattering. Four-phonon collisions make 74% of the scattering of those that carry the heat.", "Half of the heat is carried by phonons below 30 cm⁻¹, and nine tenths below 1416, in a spectrum that reaches 3209 and whose widest gap runs from 1645 to 3006. Half is carried by free paths of over 0.52 nm, in modes that hold 0.48% of the heat capacity. Half is carried by phonons that are faster than 1.9 km/s, and half by those that live longer than 0.24 ps. These medians follow whichever modes still carry the heat, so more scattering can raise them.", "By frequency, in steps of 200 cm⁻¹ from zero, the shares of the heat are 79, 4, 2, 2, 2, 0, 2 and 9%, with 1% above 1600. By branch, counted from the lowest at each wavevector, the first 6 carry 21, 34, 6, 3, 5 and 2%, and the other 144 together 29%.", "These are the 8 modes with the largest shares of the heat on this mesh of 90 wavevectors, each with its number of equivalent wavevectors, its frequency, speed and lifetime, and their joint share: branch 2 at q = (0, 0, 1/5), ×2, 22 cm⁻¹, 2.6 km/s, 2.6 ps, 17.8%; branch 1 at q = (0, 1/3, 1/5), ×4, 21 cm⁻¹, 2.7 km/s, 0.23 ps, 3.7%; branch 1 at q = (1/3, 1/3, 0), ×4, 24 cm⁻¹, 1.7 km/s, 0.49 ps, 3.6%; branch 2 at q = (1/3, 0, −1/5), ×2, 26 cm⁻¹, 2.6 km/s, 0.48 ps, 2.9%; branch 2 at q = (1/3, 1/3, 0), ×4, 31 cm⁻¹, 2.2 km/s, 0.23 ps, 2.6%; branch 1 at q = (0, 1/3, 0), ×2, 17 cm⁻¹, 1.1 km/s, 1.3 ps, 2.5%; branch 2 at q = (0, 1/3, 0), ×2, 29 cm⁻¹, 1.9 km/s, 0.39 ps, 2.2%; branch 2 at q = (1/3, 1/3, −1/5), ×4, 28 cm⁻¹, 1.6 km/s, 0.38 ps, 2.0%. The modes nearest Γ also stand for the longer waves that the mesh misses, so their shares, and those of the lowest frequencies, depend on the mesh. The four-phonon rates are sampled at random, so the lifetime and share of a mode that is scattered mostly that way can be far off.", "It would be 7% higher without four-phonon scattering, the same with one isotope of each element, and the same by relaxation times, which treat every collision as resisting the flow. Tunnelling between modes gives 99% of it, or 4.2 W/(m K), which is left out of the shares of the heat above. In grains of 100 nm, whose walls scatter every phonon, it is 4.20 W/(m K), or 100% as much. That includes 4.2 W/(m K) of tunnelling, which was calculated again with the walls' scattering added to the modes' widths. Of the heat in those grains, tunnelling aside, half is carried below 31 cm⁻¹ and nine tenths below 1419, and the lowest three branches carry 60%. With tunnelling, the conductivity within such a grain is 4.68 W/(m K) along a, 4.17 along b and 3.95 along c. Tunnelling isn't calculated again for the mean values without four-phonon scattering and with one isotope of each element, but is held at 4.2 W/(m K).", "By the fitted force constants, the lowest optical mode at Γ is 56 cm⁻¹, with 52% of its kinetic energy on C (31% on C2), 23% on O (13% on O3), 15% on Zn and 11% on H; and the lowest mode of the waves that double the cell, at q = (1/2, 1/2, 1/2), is 26 cm⁻¹, with 44% of its kinetic energy on C (11% on C2), 31% on O (13% on O3) and 21% on Zn. Under 40 cm⁻¹ the fit can be off by tens of cm⁻¹, and can hide a weak instability. A mode can be low because its atoms are heavy, so these shares needn't show which atom is held most loosely.", "At 600 K its phonons are strongly damped. Heat then also shifts their frequencies, which is left out, and can change the value by a third or more. The widths and the four-phonon share may be too high, and the conductivity too low, since the crystal has stiff bonds, with phonons up to 3209 cm⁻¹, and where such bonds swing, as in a molecular ion, this method can overstate four-phonon scattering. Hydrogen's zero-point motion is large, and its effect on the force constants is left out. In our test, r²SCAN gave LiH 1.5 times its measured conductivity, and NaH 3 times a pressed pellet's.", "In its harmonic spectrum, by frozen waves, a mode at Γ or on the zone's boundary is too soft, beside the calculation's noise, to be sure of its frequency or that it's real."]}, "run_times": {"this_property": ["Drawing of randomly displaced supercells: 13 s on 4 vCPUs (AMD EPYC).", "r²SCAN+rVV10 single point, 74 runs: from 7 s (150 atoms, 4 k-points) to 57 s (250 atoms, 4 k-points) on 16 vCPUs, summing to 29 min.", "r²SCAN DFPT permittivity and Born charges with their ground state (50 atoms, 32 k-points, further k-points of its own for the field's response): 46 s on 16 vCPUs (Intel Xeon).", "phono3py and FourPhonon, phonon Boltzmann transport with three-phonon scattering and randomly sampled four-phonon processes, after a fit of force constants to given forces (50 atoms, 90 three-phonon q-points): 26 min on 16 vCPUs (Intel Xeon).", "Together these used 15 vCPU-hours."]}}